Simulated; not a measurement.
{"formula": "RuCuSb6", "space_group": "C2/m", "property": "relaxed structure and formation energy", "method": {"name": "r²SCAN+rVV10", "program": "dft"}, "notes": ["A learned potential took the relaxation's first steps, and DFT finished it. No distortion of lower symmetry was looked for, except any that an order of spins or orbitals brings, so the crystal may be unstable against one.", "The values with spin–orbit coupling rest on a further run, with no atom moved. All the others leave it out.", "The hull is built from a list of measured and predicted phases of these elements, in the same method. Most of those were relaxed by a learned potential and then loosely by DFT, which in a few left the potential's cell as it was.", "In our tests the cohesive energies of 22 transition metals missed by 0.4 eV per atom on average, and a compound carries its elements' errors in proportion.", "The states at the Fermi level are averaged over about 0.1 eV.", "A label such as Sb1 counts that element's sites, in the structure's order.", "The formation energy is relative to hcp Ru, fcc Cu and rhombohedral Sb.", "Our list of phases has no other structure of this formula, so none was compared."], "values": {"formation_energy_eV_per_atom": -0.067, "energy_above_hull_meV_per_atom": 44, "cohesive_energy_eV_per_atom": 3.52, "band_gap_eV": 0.0, "states_at_fermi_level_per_eV_per_atom": 0.37, "unenhanced_sommerfeld_coefficient_mJ_per_K2_per_mol_of_atoms": 0.86, "density_g_per_cm3": 7.38, "volume_Å3_per_atom": 25.18, "magnetic_order": "none", "formation_energy_with_spin_orbit_eV_per_atom": -0.065, "band_gap_with_spin_orbit_eV": 0.0, "states_at_fermi_level_with_spin_orbit_per_eV_per_atom": 0.37, "dimensions_of_bonding": 3, "is_polar": false, "nearest_neighbours_Å": {"Ru–Sb": 2.6, "Cu–Sb": 2.64}, "neighbours": {"Ru": "6 Sb (2 at 2.60, 2 at 2.61 and 2 at 2.62 Å) [octahedron, angles 85 to 95°]", "Cu": "6 Sb (4 at 2.64 and 2 at 2.66 Å) [octahedron, angles 83 to 97°]", "Sb1": "2 Cu at 2.64 Å and 2 Sb at 2.88 and 2.97 Å", "Sb2": "2 Ru at 2.62 Å and 2 Sb at 2.88 and 2.97 Å", "Sb3": "1 Ru at 2.61 Å, 1 Cu at 2.66 Å and 2 Sb at 2.89 and 2.95 Å", "Sb4": "1 Ru at 2.60 Å, 1 Cu at 2.64 Å and 2 Sb at 2.89 and 2.97 Å"}, "lowest_mixture_of_other_formulas": [{"formula": "Sb", "share_of_atoms": 0.5}, {"formula": "RuSb2", "space_group": "Pnnm", "share_of_atoms": 0.375, "formation_energy_eV_per_atom": -0.296, "structure_is_from": "the Materials Project"}, {"formula": "Cu", "share_of_atoms": 0.125}], "energy_above_that_mixture_meV_per_atom": 44}, "structure": {"cell": {"a": 13.131, "b": 9.304, "c": 9.285, "beta": 134.74}, "sites": [["Ru", "4e", 0.25, 0.25, 0], ["Cu", "4f", 0.25, 0.25, 0.5], ["Sb", "4i", 0.1537, 0, 0.3103], ["Sb", "4i", 0.1647, 0, 0.0116], ["Sb", "8j", 0.0028, 0.3447, 0.8437], ["Sb", "8j", 0.1549, 0.1596, 0.6576]], "relaxed_in": "r²SCAN+rVV10", "before_relaxation": {"source": "a calculated one from the Alexandria database", "space_group": "C2/m", "cell": {"a": 13.284, "b": 9.405, "c": 9.392, "beta": 134.76}, "sites": [["Ru", "4e", 0.25, 0.25, 0], ["Cu", "4f", 0.25, 0.25, 0.5], ["Sb", "4i", 0.152, 0, 0.3099], ["Sb", "4i", 0.166, 0, 0.0125], ["Sb", "8j", 0.0033, 0.3438, 0.8444], ["Sb", "8j", 0.1556, 0.1592, 0.6591]]}}, "notes_on_the_results": {"notes": ["No lower state came from starting with parallel or opposed spins."], "on_the_method": {"known_error": "On compounds with a large volume per atom in our tests, it missed measured formation enthalpies by 0.06 eV per atom and volumes by 1.7% on average. Its competing phases and elements may have used any of our builds. Put on one zero, their energies agreed within 0.13 meV per atom in nine of ten, but about one magnetic run in fifty ended in another state."}}, "run_times": {"relaxation_and_ground_state": ["The learned potential PET-MAD, first guess at the structure, which DFT may not use (16 atoms): 16 s on 4 vCPUs (AMD EPYC).", "r²SCAN+rVV10 single point, 13 runs: from 7 s (16 atoms, 100 k-points, light settings) to 61 s (32 atoms, 48 k-points, spin-polarised, light settings) on 16 vCPUs (Intel Xeon), summing to 5.1 min.", "r²SCAN+rVV10 relaxation (16 atoms, 105 k-points, 6 steps): 19 s on 16 vCPUs (AMD EPYC).", "r²SCAN+rVV10 single point with band energies (16 atoms, 105 k-points, bands at 171 k-points): 67 s on 16 vCPUs (Intel Xeon).", "r²SCAN+rVV10 single point with density of states (16 atoms, 60 k-points, 480-point k-mesh for the density of states): 16 s on 16 vCPUs (Intel Xeon).", "r²SCAN+rVV10+SOC single point with density of states (16 atoms, 60 k-points, 480-point k-mesh for the density of states): 84 s on 16 vCPUs (Intel Xeon).", "Together these used 2.2 vCPU-hours."]}}